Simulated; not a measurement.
{"formula": "Tl2HgGeTe4", "space_group": "I-42m", "property": "electric field gradients and quadrupole couplings", "method": {"name": "r²SCAN+rVV10", "program": "dft", "known_error": "These runs use's own PAW data, which differ from the ground state's."}, "notes": ["The gradients are for atoms at rest. Vzz is the tensor's principal value of largest size. A coupling is the size of eQVzz/h, for the isotope's tabulated quadrupole moment Q (Stone, IAEA, INDC(NDS)-0833, 2021).", "Spin–orbit coupling is left out, which can move the gradients at and beside Tl, Hg and Te. In our tests it moved some heavy elements' by next to nothing, and Bi's in Bi₂Se₃ by over half.", "We haven't compared a gradient at Tl and Hg with measurement, so the known error doesn't cover it.", "The remaining notes are on the crystal's structure and ground state.", "The ground state's two gaps alone don't show whether spin–orbit coupling has inverted the bands."], "caution": "The crystal's structure or ground state is in some doubt; see the notes after the results.", "values": {"sites": {"Tl": {"Vzz_1e21_V_per_m2": -8.15, "asymmetry": 0.19}, "Hg": {"Vzz_1e21_V_per_m2": -6.08, "asymmetry": 0.0, "Vzz_axis": "along c", "isotope": "201Hg", "quadrupole_coupling_size_MHz": 56.9, "highest_NQR_line_MHz": 28.4}, "Ge": {"Vzz_1e21_V_per_m2": 0.26, "asymmetry": 0.0, "isotope": "73Ge", "quadrupole_coupling_size_MHz": 1.22, "highest_NQR_line_MHz": 0.204}, "Te": {"Vzz_1e21_V_per_m2": 41.9, "asymmetry": 0.74}}}, "structure": {"cell": {"a": 8.421, "c": 7.121}, "sites": [["Tl", "4c", 0, 0.5, 0], ["Hg", "2a", 0, 0, 0], ["Ge", "2b", 0, 0, 0.5], ["Te", "8i", 0.1749, 0.1749, 0.2763]], "relaxed_in": "r²SCAN+rVV10", "starting_structure": "a measured one from the Crystallography Open Database"}, "ground_state": {"method": "r²SCAN+rVV10", "program": "dft", "energy_above_hull_meV_per_atom": 0, "magnetic_order": "none"}, "notes_on_the_results": {"notes": ["The remaining notes are on the crystal's structure and ground state.", "In r²SCAN+rVV10, a gap as narrow as this crystal's is often half the real one, or less."]}, "run_times": {"this_property": ["r²SCAN+rVV10 single point with electric field gradients (8 atoms, 192 k-points): 21 s on 4 vCPUs (Intel Xeon)."]}}